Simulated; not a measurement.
{"formula": "SrLa2PtO5", "space_group": "P4/mbm", "property": "Bader charges", "method": {"name": "r²SCAN, with Bader's analysis of the density", "program": "our DFT code", "known_error": "In our tests on over 100 crystals, our DFT code's and VASP's mean charges of an element differed by 0.01 e in the median, and by about 0.3 e at most, in perchlorates, where our DFT code's match a calculation with all the electrons."}, "notes": ["Sites are numbered by element in the order of the structure's list, and are given only where an element's atoms differ by 0.05 e or more.", "A Bader charge is not an oxidation state: in a salt it's usually smaller, and in an alloy it also counts how the atoms share the space.", "Our own script averages the atoms' charges, and gives any maximum of the density on a bond between two like atoms of a non-metal or metalloid to those atoms.", "The values leave out spin–orbit coupling.", "The remaining notes are on the crystal's structure and ground state.", "In our tests on compounds of Rh, Ir, Pd, Pt or Au with oxygen or a halogen, the gap in r²SCAN was typically 30 to 50% narrower than HSE06's, which may itself be too wide.", "With spin–orbit coupling a gap in r²SCAN is usually too narrow, so it needn't be nearer the real one than the gap without."], "values": {"mean_charges_e": {"Sr": 1.64, "La": 2.07, "Pt": 0.69, "O": -1.29}, "charges_of_unlike_sites_e": {"O1": -1.42, "O2": -1.26}, "mean_basin_volumes_Å3": {"Sr": 18.3, "La": 17.1, "Pt": 19.4, "O": 13.2}}, "structure": {"cell": {"a": 6.852, "c": 5.877}, "sites": [["Sr", "2a", 0, 0, 0], ["La", "4h", 0.1739, 0.6739, 0.5], ["Pt", "2d", 0, 0.5, 0], ["O", "2b", 0, 0, 0.5], ["O", "8k", 0.3545, 0.8545, 0.242]], "relaxed_in": "r²SCAN", "starting_structure": "a calculated one from the Alexandria database"}, "ground_state": {"method": "r²SCAN", "program": "our DFT code", "energy_above_hull_meV_per_atom": 41, "magnetic_order": "none"}, "run_times": {"this_property": ["Our DFT code, r²SCAN single point with Bader charges (18 atoms, 128 k-points): 26 s on 4 vCPUs (AMD EPYC)."]}}